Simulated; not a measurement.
{"formula": "Zn2In2Ga15", "space_group": "R-3m", "property": "optical response and colour of a metal", "method": {"name": "r²SCAN", "program": "dft", "known_error": "In our tests on 21 metals, its reflectance near 633 nm missed the measured one by 4 percentage points in the median, but by 19 to 28 in copper, TiN and AuAl₂, and in an earlier test by 38 in VN."}, "notes": ["The spectrum is that of independent particles, without local fields or spin–orbit coupling. The free electrons' damping isn't calculated, but taken as 0.1 eV. The transitions between bands are smeared by 0.1 eV, and their lifetimes, which would smooth peaks and dips, are left out.", "A reflectance is a flat surface's at normal incidence, and the colour is that of its mirror reflection in daylight. They and ε are means over polarisations. The film is free-standing and has that mean ε, and the sunlight is AM1.5G. The sphere is far smaller than the wavelength, and a value for a range is a mean over photon energy.", "The lowest plasmon is taken as the first energy at which ε₁ rises through zero with an ε₂ under 2, or under 5 if that zero is sharp. The strongest peak of energy loss can lie far higher. Over 8 eV ε₁ often grazes zero, so the plasmon can be many eV wide, and another zero could have counted. Its energy hasn't been tested against measurement."], "caution": "The crystal's structure or ground state is in some doubt; see the notes after the results.", "values": {"unscreened_plasma_energy_of_free_electrons_eV": 5.94, "least_unscreened_plasma_energy_over_polarisations_eV": 5.69, "polarisation_of_plasmon_and_onset": "along c", "lowest_plasmon_eV": 13.01, "interband_onset_eV": null, "reflectance_percent": {"450 nm": 84, "550 nm": 84, "633 nm": 84, "650 nm": 84}, "permittivity_at_633_nm": {"ε1": -39, "ε2": 30}, "interband_ε2": {"0.5 eV": 232, "0.75 eV": 130, "1 eV": 96, "1.25 eV": 77, "1.5 eV": 54, "2 eV": 29, "3 eV": 9.5, "5 eV": 2.1}, "plasmonic_quality_−ε1/ε2_at_633_nm": 1.3, "colour_CIELAB": {"L*": 93, "a*": 0, "b*": 0, "C*": 0}, "sunlight_absorbed_by_an_opaque_piece_percent": 16, "daylight_through_a_10_nm_film_percent": 10, "width_of_hyperbolic_range_eV": 0.0, "absorption_of_a_small_sphere_in_water_um2_per_um3": {"400 to 700 nm": 4.8, "700 to 1350 nm": 1.3}, "mean_interband_ε2_from_800_to_2500_nm": 106}, "structure": {"cell": {"a": 9.409, "c": 14.599}, "sites": [["Zn", "6c", 0, 0, 0.1951], ["In", "6c", 0, 0, 0.3921], ["Ga", "9d", 0.5, 0, 0.5], ["Ga", "18f", 0.2674, 0, 0], ["Ga", "18h", 0.1713, 0.8287, 0.4394]], "relaxed_in": "r²SCAN", "starting_structure": "a calculated one from the Alexandria database"}, "ground_state": {"method": "r²SCAN", "program": "dft", "energy_above_hull_meV_per_atom": 139, "magnetic_order": "none"}, "notes_on_the_results": {"notes": ["The free electrons' plasma energy is 5.94 eV (5.7 across c and 6.4 along c). The plasmon is given for light polarised along c, where the crystal conducts best. With the transitions between bands, the lowest plasmon lies at 13.01 eV, where that polarisation's ε₁ rises through zero and ε₂, with the free electrons' part, is 0.18.", "For light polarised along c, the ε₂ of the transitions between bands is already over 1 at 0.3 eV, the lowest energy that is looked at, so no onset is given. A clear window, in which it stays under 1 just above the plasmon, is looked for only where the plasmon lies under 5 eV.", "At 633 nm, depending on the polarisation, it reflects 83% across c and 86% along c, a contrast of 3 points.", "The absorption of a small sphere of it in water has no strong, clear peak between 0.5 and 5 eV, but rises to 58 μm² per μm³ by 5 eV. The sphere's plasmon needs ε₁ near −3.5 and a small ε₂.", "The remaining notes are on the crystal's structure and ground state.", "The crystal's relaxation moved far from the starting structure."]}, "run_times": {"this_property": ["r²SCAN single point with independent-particle optics (19 atoms, 175 k-points, 234 bands, k·p interpolation between the k-points): 2.4 min on 4 vCPUs (AMD EPYC)."]}}